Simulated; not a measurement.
{"formula": "MgCu9In2", "space_group": "R-3m", "property": "electric field gradients and quadrupole couplings", "method": {"name": "r²SCAN", "program": "dft", "known_error": "In our tests on 74 crystals, 83 quadrupole couplings of various elements lay typically 10% from the measured ones, and within 25% four times in five, though small ones can be far off."}, "notes": ["The gradients are for atoms at rest. Vzz is the tensor's principal value of largest size. A coupling is the size of eQVzz/h, for the isotope's tabulated quadrupole moment Q (Stone, IAEA, INDC(NDS)-0833, 2021). A site's number counts its element's sites in the structure's order.", "Spin–orbit coupling is left out, which can move the gradients at and beside In. In our tests it moved some heavy elements' by next to nothing, and Bi's in Bi₂Se₃ by over half."], "caution": "Some of these results are doubtful; see the notes after them.", "values": {"sites": {"Mg": {"Vzz_1e21_V_per_m2": 1.1, "asymmetry": 0.0, "isotope": "25Mg", "quadrupole_coupling_size_MHz": 5.29, "highest_NQR_line_MHz": 1.59}, "Cu1": {"Vzz_1e21_V_per_m2": -5.63, "asymmetry": 0.0, "Vzz_axis": "along c", "isotope": "63Cu", "quadrupole_coupling_size_MHz": 30.0, "highest_NQR_line_MHz": 15.0}, "Cu2": {"Vzz_1e21_V_per_m2": -4.76, "asymmetry": 0.0, "Vzz_axis": "along c", "isotope": "63Cu", "quadrupole_coupling_size_MHz": 25.3, "highest_NQR_line_MHz": 12.6}, "Cu3": {"Vzz_1e21_V_per_m2": -5.91, "asymmetry": 0.07, "Vzz_axis": "at 45° to its shortest bond (to Cu)", "isotope": "63Cu", "quadrupole_coupling_size_MHz": 31.4, "highest_NQR_line_MHz": 15.7}, "In": {"Vzz_1e21_V_per_m2": 2.72, "asymmetry": 0.0, "isotope": "115In", "quadrupole_coupling_size_MHz": 50.9, "highest_NQR_line_MHz": 8.48}}}, "structure": {"cell": {"a": 4.951, "c": 23.952}, "sites": [["Mg", "3a", 0, 0, 0], ["Cu", "3b", 0, 0, 0.5], ["Cu", "6c", 0, 0, 0.3335], ["Cu", "18h", 0.1654, 0.8346, 0.2501], ["In", "6c", 0, 0, 0.1396]], "relaxed_in": "r²SCAN", "starting_structure": "a calculated one from the Alexandria database"}, "ground_state": {"method": "r²SCAN", "program": "dft", "energy_above_hull_meV_per_atom": 57, "magnetic_order": "none"}, "notes_on_the_results": {"notes": ["By Löwdin's projections, Cu1's d orbitals hold 9.78 electrons, and dxy + dx²−y² − (dxz + dyz)/2 − dz² is −0.01, with z along the axis of Vzz; Cu2's d orbitals hold 9.82 electrons, and dxy + dx²−y² − (dxz + dyz)/2 − dz² is +0.03, with z along the axis of Vzz; Cu3's d orbitals hold 9.78 electrons, and dxy + dx²−y² − (dxz + dyz)/2 − dz² is +0.01, with z along the axis of Vzz. These counts move charge from anions to cations, so they compare only between sites with like neighbours, and to about 0.03 electron. A positive imbalance makes Vzz more positive, but uneven p orbitals, which aren't counted, often outweigh it.", "At Mg and In, a coarser mesh of k-points may change the gradient by up to a quarter, or by 0.04 × 10²¹ V/m² where it is small."]}, "run_times": {"this_property": ["r²SCAN single point with electric field gradients (12 atoms, 1,323 k-points): 28 s on 16 vCPUs (Intel Xeon).", "r²SCAN single point with electric field gradients (12 atoms, 500 k-points): 40 s on 4 vCPUs (Intel Xeon).", "r²SCAN single point (12 atoms, 500 k-points): 69 s on 4 vCPUs (Intel Xeon).", "Together these used 15 vCPU-minutes."]}}